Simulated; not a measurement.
{"material": "amorphous Sc₂₉Ti₂₇Zr₂₅La₁₉ oxide", "nominal_atomic_percent": {"La": 6.88, "O": 63.77, "Sc": 10.51, "Ti": 9.78, "Zr": 9.06}, "how_its_cells_were_made": "The learned potential PET-MAD-S 1.6 cooled 6 melts of about 100 atoms (starting temperature 3900 to 4100 K) at 86 to 270 K/ps, with its pressure corrected to DFT's, to 45% of their starting temperature, and then to 300 K in a few ps. VASP, in r²SCAN+rVV10 without spin, then relaxed each glass's atoms and volume at 0 K. Springs kept the hot anions from pairing. So fast a quench leaves more disorder than a real glass has, and the composition may really crystallise or unmix.", "cell": "Number 3 of 6. One cell's values scatter about the glass's.", "atoms_in_the_cell": {"La": 7, "O": 65, "Sc": 11, "Ti": 10, "Zr": 9}, "structure": {"method": "A learned potential's quench, last relaxed in r²SCAN+rVV10 by our DFT code.", "cubic_cell_side_angstrom": 10.961, "positions_angstrom": {"La": [[2.43, 4.64, 10.54], [0.03, 3.1, 8.07], [1.38, 8.38, 0.98], [9.42, 5.76, 10.23], [1.36, 0.88, 0.24], [9.02, 10.27, 10.25], [2.65, 4.2, 5.86]], "O": [[7.2, 0.66, 6.77], [0.21, 10.74, 5.28], [0.46, 4.84, 6.29], [4.58, 3.22, 9.8], [5.21, 7.17, 0.47], [9.18, 4.67, 7.7], [0.28, 1.49, 2.91], [3.78, 8.27, 2.67], [8.9, 0.82, 4.04], [5.98, 9.99, 4.87], [2.82, 9.43, 4.89], [9.9, 9.72, 7.43], [3.31, 9.54, 0.55], [7.09, 0.99, 9.79], [1.84, 2.34, 9.54], [0.37, 4.79, 9.75], [9.81, 4.82, 3.96], [6.73, 4.2, 3.32], [6.11, 1.62, 3.95], [2.18, 10.49, 8.1], [1.33, 3.26, 1.15], [2.04, 6.09, 1.72], [9.91, 1.51, 0.03], [4.41, 2.68, 6.97], [5.25, 5.22, 6.6], [9.62, 7.03, 6.28], [1.37, 7.97, 6.68], [5.46, 6.69, 4.17], [10.12, 9.44, 1.57], [1.32, 3.93, 3.81], [9.92, 2.46, 5.84], [6.18, 2.52, 1.03], [9.32, 1.37, 8.18], [3.42, 0.92, 4.76], [0.44, 7.81, 3.72], [8.11, 8.08, 0.07], [3.88, 0.57, 10.06], [10.19, 6.46, 1.62], [8.59, 9.33, 3.76], [5.72, 9.6, 10.64], [7.86, 6.78, 8.65], [8.12, 6.74, 3.44], [7.28, 8.17, 6.38], [4.33, 4.22, 4.13], [5.8, 5.48, 9.31], [7.54, 5.52, 1.06], [10.16, 7.77, 9.04], [0.42, 10.03, 10.18], [2.44, 6.29, 4.39], [7.74, 0.45, 1.3], [3.32, 1.71, 2.26], [7.98, 3.58, 10.37], [6.67, 8.8, 2.37], [7.55, 9.29, 8.63], [1.86, 1.94, 6.86], [3.05, 4.66, 8.18], [5.04, 8.41, 8.39], [8.93, 3.26, 2.08], [2.19, 8.03, 9.63], [4.57, 0.07, 7.33], [1.57, 10.3, 2.48], [6.7, 3.33, 7.9], [7.65, 5.14, 5.58], [5.16, 10.76, 2.09], [4.52, 4.62, 1.45]], "Sc": [[6.14, 9.68, 7.2], [9.88, 2.64, 3.9], [5.24, 1.15, 5.73], [5.08, 2.89, 2.73], [2.02, 0.06, 6.05], [9.42, 0.54, 6.18], [7.24, 5.23, 7.55], [10.54, 10.46, 3.38], [5.6, 0.64, 0.19], [3.87, 6.17, 2.78], [3.7, 9.51, 9.47]], "Ti": [[1.8, 7.94, 4.99], [8.38, 2.23, 0.63], [7.56, 1.77, 8.24], [9.7, 5.28, 6.0], [5.9, 5.09, 4.88], [5.01, 8.78, 1.3], [1.73, 2.59, 2.7], [8.2, 5.0, 2.7], [8.9, 8.17, 7.61], [4.78, 4.16, 8.22]], "Zr": [[0.57, 5.84, 3.13], [6.06, 4.37, 0.1], [8.73, 8.05, 1.95], [7.12, 10.94, 3.19], [0.82, 8.87, 8.44], [3.31, 1.54, 8.36], [6.4, 7.75, 9.75], [6.94, 8.14, 4.45], [3.41, 10.52, 3.18]]}}, "density": {"method": "The volume that VASP's r²SCAN+rVV10 gave after the learned potential's quench.", "known_error": "It was 4% from the measured density (root mean square) in 45 oxide glasses and dense films.", "g_per_cm3": 4.8}, "thermal_conductivity": {"method": "Calculated by the harmonic theory of Allen and Feldman, in r²SCAN+rVV10 without spin, by our plane-wave PAW DFT code. That relaxed the cell's atoms again at its volume, to 0.003 eV/Å, and found its force constants by perturbation theory, at 500 eV and Γ. They were interpolated to 4×4×4 wavevectors, with the long-ranged forces of the Born charges. A mode's diffusivity sums its couplings to the others by the heat flux, and we gave that sum's delta function a Gaussian's standard deviation of 1.1 meV, which is four spacings of the lower half of the modes. The modes have Bose–Einstein statistics, and the structure is frozen at every temperature. Anharmonicity, the long free paths of sound waves, any electrons' heat and a film's interfaces are left out.", "known_error": "It usually reads low, and it failed its check on films. For about 55 bulk oxide glasses at room temperature, it gave a median 0.8 of the measured value, and 0.65 to 1.1 for eight in ten. About a quarter of those were measured as diffusivities, which we multiplied by our own heat capacities. For 19 oxide and nitride films the median was 0.8 too, but that range was 0.5 to 1.6, and it predicted the changes between one laboratory's films no better than assuming none. In–Zn and In–Ga–Zn oxides read 0.45 to 0.75, and no oxide of Hf or Zr could be checked. Other temperatures are nearly unchecked, and the cold values can be much lower still, as Si₃N₄'s was at 100 K.", "at_300_k_w_per_m_k": 0.977, "along_x_y_and_z_at_300_k_w_per_m_k": [0.968, 0.953, 1.01], "by_temperature_w_per_m_k": {"100 K": 0.454, "150 K": 0.656, "200 K": 0.803, "250 K": 0.905, "300 K": 0.977, "400 K": 1.07, "500 K": 1.11, "600 K": 1.14}}, "dielectric_response": {"method": "Perturbation theory in r²SCAN+rVV10 by our DFT code, on a shifted 2×2×2 mesh, with the ions' part from the harmonic modes at Γ. One soft mode can dominate that part in a cell.", "known_error": "These weren't themselves checked against measurements. In 356 oxide cells both constants were a median 2% above those of a method in VASP, whose static constant erred by about 25% against measured oxides. That one was 1.6 to 1.8 times too high for five of nine films with much La or Zr, and only 0.4 to 0.6 of the four highest measured constants, those of Nb₂O₅, SrTa₂O₆, LaLuO₃ and a bismuth borate.", "electronic_dielectric_constant": 4.57, "static_dielectric_constant": 23.5, "mean_born_charges_e": {"La": 4.32, "O": -2.53, "Sc": 3.85, "Ti": 4.59, "Zr": 5.12}}, "notes_on_the_results": {"remarks": ["2 of the 6 melts showed Bragg peaks at first, and ended amorphous only when cooled again, faster."]}, "run_times": ["r²SCAN+rVV10 relaxation, perturbation theory with a field and Allen–Feldman sums in our DFT code (102 atoms): 683 s on 16 vCPUs (AMD EPYC)."]}